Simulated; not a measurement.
{"material": "amorphous MgSrO₂ on GaN", "family": "amorphous insulators on GaN and silicon carbide", "design": {"channel": "GaN", "host": "Sr", "guest": "Mg", "share": 0.5, "nitrogen": 0}, "what": "one cell of amorphous MgSrO₂", "formula": "Mg29Sr29O58", "method": "Quenched from the melt with the learned potential PET-MAD, which also gave the vibrations, and relaxed with its cell in r²SCAN (our DFT code). The gap with vibrations is from one snapshot, so its difference from the gap at rest is noisy. A gap is at Γ. It passes over one filled level for every 20 anions, and up to as many empty ones that are spread over fewer than ten atoms. The optical permittivity is from r²SCAN in VASP.", "check_against_measurements": {"summary": "Barriers for holes were compared with 18 photoemission values from three groups, mostly of simple oxides on GaN. A change of insulator within one group's values was 0.63 eV off, against 1.03 eV for predicting no change, but among the metal oxides alone it was hardly better than predicting no change. Barriers for electrons failed the same check (1.6 eV off, no better than no change), and oxynitrides, the interface's own dipole and the other properties are unchecked.", "properties": {"barrier for holes": {"bar": "missed, with an error in a change of 0.63 eV, where 0.5 was allowed and predicting no change gives 1.03", "least_change_taken_as_resolved": "0.65 eV"}}, "failed": {"barrier for electrons": "an error in a change of 1.63 eV, against a bar of 0.50 and 1.60 for predicting no change"}}, "known_limit": "Against 12 measured cases on GaN and SiC, ten of this method's conduction edges were within about 0.8 eV, as often high as low. MgO's was about 3 eV too low, and that of an oxide of Al and Ti 1.5 eV too high. So a change in the barrier for electrons between insulators was no better than predicting none.", "caveats": ["By our own rule, a cell is partly crystallised if its cations' strongest Bragg peak is over half a perfect crystal's. Glassy ones have 0.15 to 0.4 of it, and some lie between.", "The hybrid's gaps of these glasses can miss those of real films by about 2 eV either way. Silica's is 9.9 eV against a measured 8.9 (Afanas'ev and Stesmans, 2000), and MgO's barriers on GaN are 2.3 eV for holes and 0.1 for electrons, against a measured 1.2 and 2.8 (Supardan and colleagues, 2019)."], "quench_ps": 13.8, "partly_crystallised": false, "density_g_cm3": 3.771, "optical_permittivity_zz": 3.127, "gap_ev": {"r2scan": 3.053, "hse06": 3.987, "dielectric_dependent_pbe0": 5.323, "dielectric_dependent_pbe0_with_vibrations": 5.11}, "cations": {"Mg": {"anions_around": 4.172, "median_bond_angstrom": 1.988}, "Sr": {"anions_around": 5.621, "median_bond_angstrom": 2.527}}, "largest_force_left_ev_angstrom": 0.023, "structure_from_learned_potential": {"lattice_angstrom": [[12.279, 0.0, 0.0], [0.0, 12.279, 0.0], [0.0, 0.0, 12.279]], "sites_fractional": [["O", 0.9075, 0.2337, 0.7653], ["O", 0.4764, 0.82, 0.0987], ["Sr", 0.8378, 0.6524, 0.9296], ["Sr", 0.0593, 0.0371, 0.331], ["Mg", 0.5136, 0.063, 0.8085], ["O", 0.1653, 0.1589, 0.2074], ["O", 0.7407, 0.1473, 0.6165], ["Mg", 0.7286, 0.7489, 0.2095], ["Sr", 0.5334, 0.6074, 0.452], ["Mg", 0.7096, 0.3918, 0.3942], ["O", 0.2295, 0.9704, 0.4553], ["Mg", 0.1971, 0.2316, 0.0593], ["Mg", 0.7101, 0.9939, 0.6344], ["O", 0.0324, 0.645, 0.6463], ["Mg", 0.2598, 0.8358, 0.3655], ["O", 0.6268, 0.2634, 0.3537], ["Mg", 0.5911, 0.7328, 0.0255], ["Sr", 0.9295, 0.8095, 0.713], ["Mg", 0.8035, 0.1229, 0.7748], ["Mg", 0.9983, 0.3453, 0.4508], ["O", 0.6551, 0.4609, 0.5299], ["O", 0.6246, 0.5747, 0.0394], ["O", 0.3389, 0.2713, 0.9831], ["Sr", 0.1518, 0.6869, 0.8204], ["Mg", 0.7344, 0.4642, 0.0813], ["Sr", 0.0845, 0.4712, 0.0393], ["O", 0.008, 0.3952, 0.6029], ["O", 0.8869, 0.5072, 0.0595], ["O", 0.7449, 0.7424, 0.7592], ["O", 0.3553, 0.5198, 0.9907], ["O", 0.118, 0.0798, 0.6781], ["Mg", 0.09, 0.7499, 0.5466], ["O", 0.1779, 0.8322, 0.6744], ["Sr", 0.0477, 0.7869, 0.1138], ["Sr", 0.8767, 0.3535, 0.9167], ["O", 0.6058, 0.9513, 0.7462], ["Sr", 0.8085, 0.3381, 0.6234], ["Mg", 0.554, 0.5361, 0.1841], ["O", 0.063, 0.4353, 0.3348], ["O", 0.7164, 0.1491, 0.1766], ["O", 0.3899, 0.98, 0.8696], ["O", 0.5017, 0.7086, 0.8887], ["O", 0.3739, 0.4921, 0.4582], ["O", 0.2021, 0.7078, 0.4464], ["Sr", 0.3336, 0.0794, 0.3249], ["Mg", 0.6409, 0.2998, 0.1937], ["Sr", 0.4207, 0.3527, 0.3321], ["Sr", 0.2867, 0.4358, 0.8323], ["O", 0.5485, 0.1157, 0.9695], ["O", 0.6651, 0.8819, 0.5314], ["O", 0.6114, 0.6579, 0.2711], ["Sr", 0.0909, 0.2785, 0.761], ["Sr", 0.5258, 0.3007, 0.9001], ["Mg", 0.695, 0.1656, 0.0187], ["Sr", 0.4506, 0.3641, 0.6162], ["O", 0.3923, 0.2224, 0.4626], ["Sr", 0.2049, 0.9663, 0.8258], ["O", 0.2501, 0.3701, 0.1947], ["Sr", 0.9071, 0.5389, 0.2589], ["O", 0.4279, 0.798, 0.3836], ["Sr", 0.9939, 0.0997, 0.9702], ["Mg", 0.3712, 0.1013, 0.9868], ["Mg", 0.5694, 0.892, 0.3994], ["O", 0.0893, 0.2143, 0.4256], ["Mg", 0.3, 0.644, 0.0731], ["O", 0.3011, 0.6101, 0.7124], ["O", 0.5067, 0.4843, 0.7977], ["O", 0.2089, 0.888, 0.2233], ["O", 0.7302, 0.8005, 0.0514], ["O", 0.2729, 0.788, 0.9883], ["O", 0.0014, 0.887, 0.5248], ["O", 0.0605, 0.283, 0.9853], ["Sr", 0.2297, 0.5586, 0.3025], ["O", 0.8445, 0.3084, 0.4243], ["Mg", 0.3265, 0.875, 0.1174], ["Mg", 0.9833, 0.5115, 0.7133], ["Mg", 0.3649, 0.3926, 0.0892], ["Sr", 0.1967, 0.5074, 0.5707], ["O", 0.7182, 0.4442, 0.2388], ["O", 0.9857, 0.7758, 0.9042], ["Mg", 0.1377, 0.9533, 0.5825], ["Sr", 0.2342, 0.1858, 0.5566], ["O", 0.0127, 0.9865, 0.1302], ["Mg", 0.4773, 0.7387, 0.2429], ["O", 0.3989, 0.6086, 0.1995], ["Mg", 0.1389, 0.2957, 0.2864], ["O", 0.153, 0.6238, 0.133], ["O", 0.5076, 0.383, 0.1565], ["O", 0.8458, 0.9812, 0.7183], ["Mg", 0.4479, 0.6305, 0.7547], ["Sr", 0.5633, 0.1464, 0.501], ["O", 0.8641, 0.0487, 0.3653], ["Mg", 0.5015, 0.5547, 0.9426], ["O", 0.6789, 0.8823, 0.2801], ["O", 0.2598, 0.3447, 0.6652], ["Sr", 0.6782, 0.5635, 0.7035], ["O", 0.5245, 0.6929, 0.633], ["O", 0.7998, 0.0892, 0.9338], ["Sr", 0.5545, 0.0072, 0.169], ["Sr", 0.9341, 0.0972, 0.5677], ["Mg", 0.4146, 0.8343, 0.9285], ["Sr", 0.8318, 0.8558, 0.4166], ["Sr", 0.3423, 0.7684, 0.5795], ["O", 0.7009, 0.3243, 0.013], ["Mg", 0.6228, 0.8084, 0.6737], ["Mg", 0.1767, 0.0232, 0.1271], ["Mg", 0.7758, 0.1812, 0.3359], ["O", 0.1931, 0.0832, 0.9793], ["O", 0.0919, 0.4885, 0.8359], ["O", 0.3583, 0.0296, 0.1295], ["Sr", 0.741, 0.9068, 0.8831], ["O", 0.8832, 0.7393, 0.2526], ["O", 0.5047, 0.2046, 0.7297], ["O", 0.8383, 0.4899, 0.7785], ["O", 0.5114, 0.0296, 0.3587], ["Sr", 0.8222, 0.9773, 0.1733]]}, "structure_after_r2scan": {"lattice_angstrom": [[12.386, -0.036, -0.33], [-0.036, 12.471, 0.071], [-0.33, 0.071, 11.908]], "sites_fractional": [["O", 0.9098, 0.2252, 0.7736], ["O", 0.48, 0.8226, 0.0919], ["Sr", 0.8413, 0.6529, 0.9362], ["Sr", 0.0599, 0.0412, 0.336], ["Mg", 0.5121, 0.0601, 0.8058], ["O", 0.1755, 0.1578, 0.2171], ["O", 0.7402, 0.1423, 0.6152], ["Mg", 0.7332, 0.7518, 0.2112], ["Sr", 0.5229, 0.6089, 0.4476], ["Mg", 0.7044, 0.3934, 0.395], ["O", 0.2375, 0.9616, 0.4624], ["Mg", 0.1994, 0.2344, 0.0642], ["Mg", 0.7121, 0.9882, 0.6309], ["O", 0.0252, 0.6451, 0.6396], ["Mg", 0.2627, 0.8339, 0.3611], ["O", 0.6201, 0.2671, 0.3535], ["Mg", 0.5936, 0.7319, 0.0205], ["Sr", 0.9247, 0.8044, 0.7092], ["Mg", 0.8001, 0.1198, 0.7772], ["Mg", 0.9976, 0.3398, 0.4525], ["O", 0.6486, 0.4592, 0.531], ["O", 0.6266, 0.576, 0.0366], ["O", 0.3338, 0.2745, 0.9769], ["Sr", 0.1531, 0.6833, 0.8243], ["Mg", 0.733, 0.4639, 0.0773], ["Sr", 0.0871, 0.4689, 0.0491], ["O", 0.0028, 0.393, 0.6076], ["O", 0.8867, 0.5021, 0.0662], ["O", 0.7452, 0.7376, 0.765], ["O", 0.35, 0.5269, 0.987], ["O", 0.1186, 0.0751, 0.682], ["Mg", 0.0918, 0.7505, 0.5453], ["O", 0.1792, 0.8278, 0.6786], ["Sr", 0.0477, 0.7897, 0.1181], ["Sr", 0.8783, 0.3524, 0.9226], ["O", 0.6066, 0.95, 0.7435], ["Sr", 0.8096, 0.3356, 0.6254], ["Mg", 0.5645, 0.5368, 0.1865], ["O", 0.0715, 0.4333, 0.3425], ["O", 0.7124, 0.1551, 0.1797], ["O", 0.3869, 0.9803, 0.8644], ["O", 0.4958, 0.7066, 0.8837], ["O", 0.3693, 0.4876, 0.4529], ["O", 0.2023, 0.7092, 0.4436], ["Sr", 0.3417, 0.0702, 0.3314], ["Mg", 0.637, 0.3029, 0.1893], ["Sr", 0.422, 0.3519, 0.3253], ["Sr", 0.2802, 0.441, 0.8267], ["O", 0.545, 0.1184, 0.9687], ["O", 0.6785, 0.8679, 0.5337], ["O", 0.6173, 0.6635, 0.2729], ["Sr", 0.0909, 0.2808, 0.7651], ["Sr", 0.5175, 0.2999, 0.8974], ["Mg", 0.6928, 0.1685, 0.0164], ["Sr", 0.4417, 0.37, 0.6115], ["O", 0.3847, 0.2233, 0.456], ["Sr", 0.1982, 0.9536, 0.8382], ["O", 0.2442, 0.371, 0.1851], ["Sr", 0.9043, 0.5365, 0.2703], ["O", 0.4305, 0.8021, 0.3765], ["Sr", 0.9952, 0.1019, 0.9577], ["Mg", 0.3668, 0.1038, 0.9825], ["Mg", 0.5781, 0.8901, 0.4], ["O", 0.0888, 0.2128, 0.4338], ["Mg", 0.303, 0.6499, 0.07], ["O", 0.2938, 0.6095, 0.7054], ["O", 0.499, 0.4823, 0.796], ["O", 0.2135, 0.8882, 0.2149], ["O", 0.7348, 0.7942, 0.0485], ["O", 0.2748, 0.7929, 0.9791], ["O", 0.0055, 0.8892, 0.523], ["O", 0.0595, 0.2824, 0.9886], ["Sr", 0.2358, 0.5611, 0.3011], ["O", 0.8417, 0.3118, 0.4229], ["Mg", 0.3307, 0.8806, 0.1115], ["Mg", 0.9805, 0.5123, 0.7126], ["Mg", 0.3599, 0.3975, 0.0821], ["Sr", 0.1856, 0.5061, 0.56], ["O", 0.7113, 0.4482, 0.2382], ["O", 0.9878, 0.7751, 0.9049], ["Mg", 0.1412, 0.9512, 0.5861], ["Sr", 0.2423, 0.1797, 0.5682], ["O", 0.0128, 0.9909, 0.1301], ["Mg", 0.4831, 0.7405, 0.2374], ["O", 0.4055, 0.6085, 0.2023], ["Mg", 0.1464, 0.2942, 0.2947], ["O", 0.158, 0.6304, 0.1246], ["O", 0.506, 0.3879, 0.1453], ["O", 0.8489, 0.9794, 0.7245], ["Mg", 0.4424, 0.6265, 0.7482], ["Sr", 0.5599, 0.1566, 0.5128], ["O", 0.8665, 0.0541, 0.3678], ["Mg", 0.4964, 0.5537, 0.9442], ["O", 0.6844, 0.8869, 0.2752], ["O", 0.2547, 0.346, 0.6596], ["Sr", 0.6732, 0.5595, 0.7087], ["O", 0.5203, 0.6919, 0.63], ["O", 0.7966, 0.0865, 0.9424], ["Sr", 0.557, 0.0137, 0.1709], ["Sr", 0.9375, 0.0943, 0.5759], ["Mg", 0.4164, 0.8342, 0.9223], ["Sr", 0.8365, 0.8579, 0.4157], ["Sr", 0.3403, 0.778, 0.5833], ["O", 0.6985, 0.3251, 0.0077], ["Mg", 0.6229, 0.8034, 0.6748], ["Mg", 0.1771, 0.0262, 0.13], ["Mg", 0.7697, 0.1817, 0.343], ["O", 0.1926, 0.0867, 0.9793], ["O", 0.0912, 0.4883, 0.8394], ["O", 0.3634, 0.0318, 0.1306], ["Sr", 0.7502, 0.9032, 0.885], ["O", 0.8869, 0.7332, 0.2601], ["O", 0.4991, 0.1999, 0.7207], ["O", 0.8383, 0.4854, 0.7769], ["O", 0.5237, 0.0303, 0.3708], ["Sr", 0.8232, 0.9909, 0.1699]]}, "run_times": ["r²SCAN and HSE06 on the channel's crystal in our DFT code (4 atoms): 11 s on 16 vCPUs (Intel Xeon).", "melt, quench and vibrations of the glass with PET-MAD, 6 runs (116 atoms): 2,060 to 2,735 s each on 4 vCPUs (AMD EPYC).", "r²SCAN relaxation of the glass in our DFT code, 6 runs (116 atoms): 131 to 851 s each on 16 vCPUs (AMD EPYC).", "levels of the glass in our DFT code, once with HSE06 and twice with dielectric-dependent PBE0, 6 runs (116 atoms): 345 to 571 s each on 16 vCPUs (AMD EPYC, Intel Xeon).", "melt and quench of the insulator on the channel with PET-MAD, 10 runs (297 atoms): 733 to 1,614 s each on 16 vCPUs (AMD EPYC, Intel Xeon).", "r²SCAN relaxation of the stack in our DFT code, 10 runs (387 atoms): 489 to 1,126 s each on 16 vCPUs (AMD EPYC, Intel Xeon)."]}